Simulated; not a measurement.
{"formula": "Th4PaO10", "space_group": "I4/m", "property": "band gap", "method": {"name": "HSE06, without phonons or spin–orbit coupling", "program": "dft", "known_error": "In our tests on four magnetic dioxides of actinides, HSE06 missed the measured gap by 0.3 eV on average."}, "notes": ["The least direct gap is taken within one spin.", "HSE06's band edges were sought on its k-mesh, at points where the ground state's bands lie at or near their edges, and where its own levels pointed to a narrower gap. So a place that symmetry doesn't fix is usually taken from those bands, and is only rough.", "Spin–orbit coupling, which is left out, splits a partly filled f shell, and may change this gap markedly.", "Coordinates of k are in the reciprocal axes of the conventional cell.", "The remaining notes are on the crystal's structure and ground state.", "Few compounds of Pa have been made, so a missing competing phase is likelier than usual.", "A partly filled 5f shell has several states in r²SCAN, and a calculation can end in one that is up to 0.1 eV per atom above the lowest, with another gap and another ranking of the magnetic orders.", "r²SCAN puts the filled 5f levels of protactinium too high and the empty ones too low, so the real gap may be much wider than r²SCAN's, as it was by 1.5 to 2 eV in our tests of three dioxides.", "r²SCAN can choose the wrong magnetic order, or give one to a crystal that really has none."], "caution": "The crystal's structure or ground state is in some doubt; see the notes after the results.", "structure": {"cell": {"a": 8.828, "c": 5.583}, "sites": [["Th", "8h", 0.2007, 0.4, 0], ["Pa", "2a", 0, 0, 0], ["O", "4d", 0, 0.5, 0.25], ["O", "16i", 0.0995, 0.1983, 0.2477]], "relaxed_in": "r²SCAN", "starting_structure": "a calculated one from the Alexandria database"}, "values": {"band_gap_eV": 2.14, "gap_type": "indirect", "valence_top_at": "zone-boundary point k = (1, 0, 0)", "conduction_bottom_at": "near k = (0.02, 0.29, 0.4)", "least_direct_gap_eV": 2.26, "least_direct_gap_at": "zone-boundary point k = (0.5, 0.5, 0)", "band_gap_with_spin_orbit_eV": null, "sizes_of_the_largest_moments_within_atomic_spheres_μB": {"Pa": 0.8}}, "ground_state": {"method": "r²SCAN", "program": "dft", "energy_above_hull_meV_per_atom": 8, "band_gap_eV": 0.47, "band_gap_with_spin_orbit_eV": 0.37, "magnetic_order": "ferromagnetic", "kind_of_order_is_decided_in_this_method": false}, "notes_on_the_results": {"notes": ["Both edges belong to the majority spin.", "HSE06 with spin–orbit coupling isn't set up here for magnets. The change that the coupling makes in r²SCAN would leave a gap of 2.04 eV, but what it does to this partly filled shell there needn't hold in HSE06.", "The remaining notes are on the crystal's structure and ground state.", "The ground state's moments on protactinium are the spins alone, without the orbital moments that spin–orbit coupling brings. The real moments on protactinium, and their order, may be quite different, or they may vanish.", "A distortion to a lower symmetry strains the crystal by up to 0.4% and shifts atoms by up to 0.03 Å, which is averaged out in the structure that is given."]}, "run_times": {"this_property": ["HSE06 single point with band energies, 2 runs (15 atoms, 36 k-points, bands at 8 k-points, spin-polarised): 8.2 to 8.5 min each on 16 vCPUs (Intel Xeon).", "PBEsol+U single point, 2 runs (15 atoms, 3×3×3 k-mesh, spin-polarised): 10 s to 7.7 min each on 4 vCPUs.", "PBEsol+U search for the lowest filling of the orbitals (15 atoms, 3×3×3 k-mesh, spin-polarised, light settings): 3.1 min on 4 vCPUs (Intel Xeon).", "Together these used 5.2 vCPU-hours."]}}